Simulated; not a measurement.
{"material": "HfO2 with Ba on 6.25% of the cation sites and Ta on 12.5% of the cation sites, stress-free", "series": ["Fluorite oxides with 2 Ba on cation sites and 4 Ta on cation sites, in a cell of 32 formula units, stress-free: the host changes", "HfO2 with 2 X on cation sites and 4 Ta on cation sites, in a cell of 32 formula units, stress-free: the element X changes", "HfO2 with n Ba on cation sites and 2n Ta on cation sites, in a cell of 32 formula units, stress-free: the number n changes"], "method": "Plane-wave PAW DFT in our DFT code, with static nuclei, in a neutral periodic cell of 32 formula units, Hf26Ta4Ba2O64. Structures were searched with the learned potential PET-MAD, which also proposed the steps, and relaxed on r²SCAN+rVV10's forces at the k-point (¼, ¼, ¼). Values in r²SCAN, PBEsol and LDA are each relaxed again in that functional, on its own lattice, and HSE06's are single points on the r²SCAN+rVV10 structures. Energies, gaps and charges are taken on four k-points that include Γ, after a search for lower electronic states, which also tries spin in the main method, and in the others if the gap is narrow. A gap is between the last filled and the first empty level there, a defect's included. The smooth cutoff is centred at 570 eV, or 510 eV in HSE06. The cell's edges are free and its angles held, but for the monoclinic phase's own. The polar phase's long axis is a, its polar and spacer layers alternate along b, and its polar axis is c. Space groups are those of the pure oxides. Each phase was tested for a plateau by relaxing its atoms further, towards 0.001 eV/Å, and then its cell if they moved, and any fall of over 0.5 meV per formula unit was kept. The cations are in one fixed quasi-random arrangement. Coordinations are Hoppe's effective ones, with their weighted bond lengths. The search for the tetragonal phase leans against forms in which Hf and Zr lose their eighth bond, and of two searches for a sevenfold phase, one that keeps it whole is preferred to one that half collapses. Two cells' levels are lined up by the mean electrostatic potential at their O atoms. There is no vibrational, surface or interface energy.", "known_errors": ["The checks against measurements give mean differences, for r²SCAN+rVV10 unless another method is named. Our marks were set beforehand. A value's is in brackets, and changes between compositions or stresses have to be within 50% of their size, with 80% going the right way.", "The polar phase's lattice constants, against measured ones of HfO2 with Ce, Y or Zr and of ZrO2: 0.6% off on 16 values (mark 1%). This met our marks.", "The HSE06 gap, against a film of Hf0.5Zr0.5O2: 6% too high on 1 value (mark 10%). This met our marks.", "The tetragonal phase's energy over the monoclinic's at 0 K, against the heats of that change in hot HfO2 and ZrO2: 28% too high on 2 values (mark 30%); the change is 98% off. This missed our marks.", "Whether the dopants with which one lab found a high remanent polarisation (Y, La, Sr, Ba, Nd, Sm and Er) favour polar over monoclinic HfO2, at 6.25%, more than those with a low one (Al, Ga, In, Mg, Co and Ni): 42 of 42 pairs go the right way. This met our marks. The order within either group wasn't tested.", "Which way HfO2's phases move with more Y, Sr, Ba, Mg or Ce, against experiment: 5 of 6 go the right way. This met our marks. The wrong one is Mg's.", "Other dopants weren't checked, nor the effects of vacancies or strain.", "VASP's r²SCAN+rVV10 differs by 6% on 23 energies (of 36 meV per formula unit on average).", "In undoped crystals, on 33 energies (of 47 meV per formula unit on average), the differences from the RPA are 6% for r²SCAN+rVV10, 33% for r²SCAN, 13% for PBEsol, 35% for LDA and 50% for HSE06.", "A doped cell's stress-free phases are searched twice, the second time harder. So a lower form may remain.", "Another quasi-random arrangement of the dopants changed 84 energies between phases by 24% on average, and 28 meV per formula unit at most."], "doubts": ["Some of these results are doubtful; see the notes after them."], "energy_over_the_polar_phase_meV_per_formula_unit": {"monoclinic (P2₁/c)": {"r²SCAN+rVV10": -45.2, "r²SCAN": -70.1, "PBEsol": -65.0, "LDA": -51.7, "HSE06": -86.9, "methods_agree_on_the_sign": "yes"}, "antipolar orthorhombic (Pbca)": {"r²SCAN+rVV10": -20.0, "r²SCAN": -15.8, "PBEsol": -17.0, "LDA": -19.3, "HSE06": -14.2, "methods_agree_on_the_sign": "yes"}, "tetragonal (P4₂/nmc)": {"r²SCAN+rVV10": 21.0, "r²SCAN": 15.9, "PBEsol": 18.0, "LDA": 20.7, "HSE06": 11.3, "methods_agree_on_the_sign": "yes"}, "non-polar orthorhombic (Pbcn)": {"r²SCAN+rVV10": -10.5, "r²SCAN": -48.6, "PBEsol": -10.2, "LDA": 36.3, "HSE06": -67.6, "methods_agree_on_the_sign": "no"}}, "lowest_of_these": {"r²SCAN+rVV10": "monoclinic", "r²SCAN": "monoclinic", "PBEsol": "monoclinic", "LDA": "monoclinic", "HSE06": "monoclinic"}, "r²SCAN+rVV10_over_the_polar_phase_in_two_other_quasi_random_arrangements_searched_once_meV_per_formula_unit": [{"monoclinic": -26.2, "antipolar": -19.2, "tetragonal": 30.1, "Pbcn": 5.9}, {"monoclinic": -14.6, "antipolar": -17.8, "Pbcn": 20.1}], "changes": {"from": "HfO2, stress-free", "the monoclinic (P2₁/c) phase's energy over the polar phase's, in meV per formula unit": {"r²SCAN+rVV10": -1.0, "r²SCAN": -8.4, "PBEsol": -4.2, "LDA": -2.1, "HSE06": -17.6, "methods_agree_on_the_sign": "too close to tell"}, "the antipolar orthorhombic (Pbca) phase's energy over the polar phase's, in meV per formula unit": {"r²SCAN+rVV10": -0.2, "r²SCAN": 0.2, "PBEsol": -0.3, "LDA": -0.7, "HSE06": -0.8, "methods_agree_on_the_sign": "too close to tell"}, "the tetragonal (P4₂/nmc) phase's energy over the polar phase's, in meV per formula unit": {"r²SCAN+rVV10": -60.3, "r²SCAN": -66.8, "PBEsol": -57.3, "LDA": -47.6, "HSE06": -65.9, "methods_agree_on_the_sign": "yes"}, "the non-polar orthorhombic (Pbcn) phase's energy over the polar phase's, in meV per formula unit": {"r²SCAN+rVV10": -76.4, "r²SCAN": -69.0, "PBEsol": -72.8, "LDA": -86.7, "HSE06": -63.5, "methods_agree_on_the_sign": "yes"}, "the polar phase's gap, in eV": {"r²SCAN+rVV10": -1.56, "r²SCAN": -1.49, "PBEsol": -1.38, "LDA": -1.46, "HSE06": -1.63, "methods_agree_on_the_sign": "yes"}, "the polar phase's last filled and first empty levels, in eV": {"HSE06": [0.71, -0.92]}}, "phases": {"polar orthorhombic (Pca2₁)": {"search": "PET-MAD relaxed 51 starts, of which 51 kept this phase, and r²SCAN+rVV10 refined 2.", "r²SCAN+rVV10": {"a_b_c_A": [5.269, 5.061, 5.069], "volume_per_cation_site_A3": 33.8, "by_element": {"Ta": {"coordination": 6.5, "bond_A": 2.042, "bader_charge_e": 3.03}, "Hf": {"coordination": 6.6, "bond_A": 2.132, "bader_charge_e": 2.73}, "Ba": {"coordination": 6.8, "bond_A": 2.504, "bader_charge_e": 1.53}, "O": {"coordination": 3.2, "bond_A": 2.119, "bader_charge_e": -1.34}}, "mean_anion_shifts_from_fluorite_A": {"tetragonal_along_a": 0.366, "polar_along_c": 0.298, "antipolar_along_c": 0.304}, "rms_shift_from_the_pure_phase_A": 0.19}, "r²SCAN": {"a_b_c_A": [5.291, 5.076, 5.087]}, "PBEsol": {"a_b_c_A": [5.265, 5.062, 5.068]}, "LDA": {"a_b_c_A": [5.215, 5.02, 5.021]}, "gap_eV": {"r²SCAN+rVV10": 3.42, "r²SCAN": 3.49, "PBEsol": 3.0, "LDA": 2.91, "HSE06": 4.51}}, "monoclinic (P2₁/c)": {"search": "PET-MAD relaxed 51 starts, of which 51 kept this phase, and r²SCAN+rVV10 refined 2.", "r²SCAN+rVV10": {"a_b_c_A": [5.401, 5.182, 5.134], "angles_deg": [90.0, 90.0, 98.3], "volume_per_cation_site_A3": 35.55, "by_element": {"Ta": {"coordination": 6.0, "bond_A": 2.011, "bader_charge_e": 3.02}, "Hf": {"coordination": 6.3, "bond_A": 2.116, "bader_charge_e": 2.72}, "Ba": {"coordination": 7.1, "bond_A": 2.519, "bader_charge_e": 1.55}, "O": {"coordination": 3.1, "bond_A": 2.106, "bader_charge_e": -1.34}}}, "r²SCAN": {"a_b_c_A": [5.421, 5.196, 5.147], "angles_deg": [90.0, 90.0, 98.3]}, "PBEsol": {"a_b_c_A": [5.301, 5.154, 5.192], "angles_deg": [90.0, 90.0, 98.8]}, "LDA": {"a_b_c_A": [5.231, 5.1, 5.162], "angles_deg": [90.0, 90.0, 98.9]}, "gap_eV": {"r²SCAN+rVV10": 3.81, "r²SCAN": 3.83, "PBEsol": 3.15, "LDA": 3.16, "HSE06": 4.94}, "last_filled_and_first_empty_levels'_shifts_from_the_polar_phase_eV": {"HSE06": [-0.29, 0.14]}}, "antipolar orthorhombic (Pbca)": {"search": "PET-MAD relaxed 51 starts, of which 51 kept this phase, and r²SCAN+rVV10 refined 2.", "r²SCAN+rVV10": {"a_b_c_A": [5.254, 5.026, 5.083], "volume_per_cation_site_A3": 33.56, "by_element": {"Ta": {"coordination": 6.4, "bond_A": 2.039, "bader_charge_e": 3.02}, "Hf": {"coordination": 6.7, "bond_A": 2.137, "bader_charge_e": 2.73}, "Ba": {"coordination": 6.9, "bond_A": 2.505, "bader_charge_e": 1.53}, "O": {"coordination": 3.2, "bond_A": 2.122, "bader_charge_e": -1.34}}}, "r²SCAN": {"a_b_c_A": [5.265, 5.042, 5.1]}, "PBEsol": {"a_b_c_A": [5.251, 5.026, 5.08]}, "LDA": {"a_b_c_A": [5.208, 4.984, 5.033]}, "gap_eV": {"r²SCAN+rVV10": 3.3, "r²SCAN": 3.3, "PBEsol": 2.86, "LDA": 2.82, "HSE06": 4.4}, "last_filled_and_first_empty_levels'_shifts_from_the_polar_phase_eV": {"HSE06": [0.03, -0.09]}}, "tetragonal (P4₂/nmc)": {"search": "PET-MAD relaxed 75 starts, of which 25 kept this phase, and r²SCAN+rVV10 refined 8.", "r²SCAN+rVV10": {"a_b_c_A": [5.204, 5.106, 5.144], "volume_per_cation_site_A3": 34.17, "by_element": {"Ta": {"coordination": 5.9, "bond_A": 2.007, "bader_charge_e": 3.02}, "Hf": {"coordination": 6.4, "bond_A": 2.127, "bader_charge_e": 2.73}, "Ba": {"coordination": 7.9, "bond_A": 2.568, "bader_charge_e": 1.55}, "O": {"coordination": 3.1, "bond_A": 2.112, "bader_charge_e": -1.35}}, "rms_shift_from_the_pure_phase_A": 0.38, "share_of_Hf_and_Zr_with_eight_bonds_of_those_that_vacancies_allow": 0.27}, "r²SCAN": {"a_b_c_A": [5.227, 5.121, 5.154]}, "PBEsol": {"a_b_c_A": [5.199, 5.106, 5.139]}, "LDA": {"a_b_c_A": [5.142, 5.056, 5.094]}, "gap_eV": {"r²SCAN+rVV10": 3.8, "r²SCAN": 3.84, "PBEsol": 3.37, "LDA": 3.28, "HSE06": 4.92}, "last_filled_and_first_empty_levels'_shifts_from_the_polar_phase_eV": {"HSE06": [-0.48, -0.07]}}, "non-polar orthorhombic (Pbcn)": {"search": "PET-MAD relaxed 51 starts, of which 51 kept this phase, and r²SCAN+rVV10 refined 6.", "r²SCAN+rVV10": {"a_b_c_A": [5.671, 4.93, 5.229], "volume_per_cation_site_A3": 36.56, "by_element": {"Ta": {"coordination": 5.7, "bond_A": 1.992, "bader_charge_e": 3.04}, "Hf": {"coordination": 5.8, "bond_A": 2.087, "bader_charge_e": 2.73}, "Ba": {"coordination": 7.0, "bond_A": 2.566, "bader_charge_e": 1.57}, "O": {"coordination": 2.7, "bond_A": 2.072, "bader_charge_e": -1.35}}}, "r²SCAN": {"a_b_c_A": [5.724, 4.926, 5.255]}, "PBEsol": {"a_b_c_A": [5.671, 4.933, 5.225]}, "LDA": {"a_b_c_A": [5.586, 4.91, 5.17]}, "gap_eV": {"r²SCAN+rVV10": 4.1, "r²SCAN": 4.08, "PBEsol": 3.64, "LDA": 3.63, "HSE06": 5.21}, "last_filled_and_first_empty_levels'_shifts_from_the_polar_phase_eV": {"HSE06": [-0.65, 0.04]}}}, "r²SCAN+rVV10_structure_of_the_polar_phase": {"cell_A": [[10.539, 0.0, 0.0], [0.0, 10.122, 0.0], [0.0, 0.0, 10.138]], "fractional_positions": {"Ta": "0.0125 0.0092 0.0021; 0.5193 0.5123 0.5034; 0.4760 0.7440 0.7510; 0.7310 0.5187 0.2415", "Hf": "0.0164 0.0057 0.4988; 0.9846 0.2384 0.2526; 0.9784 0.2420 0.7497; 0.0120 0.5062 0.9984; 0.0162 0.5061 0.5026; 0.9860 0.7385 0.2480; 0.9870 0.7386 0.7474; 0.2373 0.0187 0.2489; 0.2323 0.0083 0.7525; 0.2611 0.2325 0.0033; 0.2656 0.2367 0.5088; 0.2288 0.5049 0.7554; 0.2595 0.7455 0.0081; 0.2627 0.7427 0.4980; 0.5178 0.0068 0.9981; 0.5130 0.0096 0.4997; 0.4806 0.2425 0.7538; 0.5158 0.5194 0.9940; 0.4857 0.7485 0.2558; 0.7373 0.0003 0.2537; 0.7329 0.0069 0.7488; 0.7634 0.2407 0.9961; 0.7654 0.2371 0.4985; 0.7335 0.5079 0.7499; 0.7693 0.7477 0.9959; 0.7681 0.7400 0.4994", "Ba": "0.2506 0.4931 0.2437; 0.4998 0.2506 0.2423", "O": "0.1194 0.1293 0.1144; 0.1150 0.1442 0.3755; 0.1311 0.1432 0.6289; 0.1054 0.1357 0.8757; 0.0352 0.4019 0.1678; 0.1732 0.4017 0.4682; 0.0554 0.4149 0.6963; 0.1812 0.4098 0.9400; 0.1131 0.6579 0.1131; 0.1079 0.6498 0.3845; 0.1356 0.6428 0.6278; 0.1145 0.6441 0.8727; 0.0601 0.9124 0.1732; 0.1790 0.9091 0.4324; 0.0671 0.9074 0.6796; 0.1800 0.9153 0.9342; 0.3705 0.0664 0.1069; 0.3637 0.0968 0.3886; 0.3839 0.1029 0.6311; 0.3663 0.1083 0.8708; 0.2747 0.2699 0.1913; 0.4256 0.3577 0.4694; 0.3095 0.3321 0.7017; 0.4331 0.3423 0.9506; 0.4022 0.6386 0.1084; 0.3898 0.6114 0.3974; 0.3908 0.6067 0.6348; 0.3608 0.6102 0.8735; 0.3051 0.8329 0.1968; 0.4295 0.8435 0.4350; 0.3154 0.8359 0.6835; 0.4305 0.8419 0.9145; 0.6548 0.1171 0.1111; 0.6341 0.1277 0.3892; 0.6290 0.1414 0.6310; 0.6157 0.1487 0.8753; 0.5623 0.4645 0.1836; 0.6726 0.4110 0.4279; 0.5628 0.4162 0.6824; 0.6818 0.4155 0.9299; 0.6477 0.6621 0.1235; 0.6225 0.6395 0.3736; 0.6298 0.6434 0.6219; 0.6091 0.6523 0.8658; 0.5650 0.9089 0.1796; 0.6759 0.8954 0.4261; 0.5622 0.8976 0.6825; 0.6829 0.9068 0.9218; 0.8893 0.1115 0.1194; 0.8706 0.1014 0.3727; 0.8801 0.1054 0.6236; 0.8653 0.0983 0.8762; 0.7879 0.3443 0.1859; 0.9260 0.3396 0.4298; 0.8095 0.3383 0.6801; 0.9254 0.3381 0.9255; 0.8737 0.5984 0.1261; 0.8598 0.6025 0.3701; 0.8823 0.6051 0.6247; 0.8635 0.6111 0.8737; 0.8228 0.8419 0.1731; 0.9285 0.8412 0.4281; 0.8162 0.8399 0.6798; 0.9397 0.8462 0.9310"}}, "notes_on_the_results": {"doubts": ["The cell that is listed as tetragonal is so only on average. It has distorted with the cell's own period, and only 27% of the Hf and Zr that could have eight bonds keep them. An undistorted tetragonal phase would lie higher."]}, "run_times": ["one phase's search with PET-MAD, and its r²SCAN+rVV10 relaxations in our DFT code, 20 runs (96 atoms): 149 to 2,717 s each on 8 vCPUs (AMD EPYC, AMD EPYC 9755, Intel Xeon).", "tighter r²SCAN+rVV10 relaxations of the phases in our DFT code, 14 runs (96 atoms): 65 to 123 s each on 8 vCPUs (AMD EPYC 9755, Intel Xeon 6975P-C).", "r²SCAN+rVV10 single points in our DFT code, with a search for lower electronic states and Bader charges (96 atoms): 2,342 s on 8 vCPUs (AMD EPYC 9755).", "the phases, bands and saddle relaxed again in r²SCAN, in our DFT code, with steps from PET-MAD (96 atoms): 4,244 s on 8 vCPUs (AMD EPYC 9755).", "tighter r²SCAN relaxations of the phases in our DFT code (96 atoms): 471 s on 8 vCPUs (AMD EPYC 9755).", "r²SCAN single points in our DFT code, with a search for lower electronic states (96 atoms): 1,265 s on 8 vCPUs (AMD EPYC 9755).", "the phases, bands and saddle relaxed again in PBEsol, in our DFT code, with steps from PET-MAD (96 atoms): 1,909 s on 8 vCPUs (AMD EPYC 9755).", "tighter PBEsol relaxations of the phases in our DFT code (96 atoms): 393 s on 8 vCPUs (AMD EPYC 9755).", "PBEsol single points in our DFT code, with a search for lower electronic states (96 atoms): 319 s on 8 vCPUs (AMD EPYC 9755).", "the phases, bands and saddle relaxed again in LDA, in our DFT code, with steps from PET-MAD (96 atoms): 4,702 s on 8 vCPUs (AMD EPYC 9755).", "tighter LDA relaxations of the phases in our DFT code (96 atoms): 419 s on 8 vCPUs (AMD EPYC 9755).", "LDA single points in our DFT code, with a search for lower electronic states (96 atoms): 287 s on 8 vCPUs (AMD EPYC 9755).", "HSE06 single points in our DFT code, with a search for lower electronic states, 2 runs (96 atoms): 84 to 94 s each on one H100.", "r²SCAN+rVV10 single points in our DFT code, with a search for lower electronic states, 2 runs (96 atoms): 280 to 361 s each on 8 vCPUs (AMD EPYC 9755)."]}